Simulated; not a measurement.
{"formula": "BiCuSnTe3", "space_group": "P2_1/m", "property": "plasma frequency and Fermi velocity", "method": {"name": "r²SCAN+rVV10", "program": "The DFT code and BoltzTraP2 26.3.1", "known_error": "In our tests on 28 metals, its plasma frequencies missed the measured ones by 13% in the median and were mostly too high, most of all in the magnets Fe and FeSn, at 1.7 and 2.6 times the measured."}, "notes": ["BoltzTraP2 interpolated the bands from 3244 irreducible k-points. The sums over the Fermi surface are at 300 K, without spin–orbit coupling. The plasma frequency is Drude's, unscreened. All electrons are taken to have one mean free path λ, which isn't calculated. Correlations that make electrons heavier are left out.", "The remaining notes are on the crystal's structure and ground state.", "r²SCAN+rVV10 puts Cu's and Ag's filled d levels too high, so such a compound's gap is typically 0.6 to 1.1 eV too narrow, and can close."], "structure": {"cell": {"a": 9.102, "b": 4.321, "c": 9.613, "beta": 103.94}, "sites": [["Bi", "2e", 0.1595, 0.25, 0.1647], ["Cu", "2e", 0.5697, 0.25, 0.5161], ["Sn", "2e", 0.6647, 0.25, 0.1851], ["Te", "2e", 0.0753, 0.25, 0.815], ["Te", "2e", 0.2757, 0.25, 0.4875], ["Te", "2e", 0.5902, 0.25, 0.8613]], "relaxed_in": "r²SCAN+rVV10", "starting_structure": "a calculated one from the Alexandria database"}, "values": {"plasma_frequency_eV": 2.28, "rms_fermi_velocity_1e5_m_per_s": 4.84, "resistivity_times_mean_free_path_1e-16_ohm_m2": 51.0, "lowest_plasma_frequency_eV": 0.67, "highest_plasma_frequency_eV": 2.78, "resistivity_times_mean_free_path_along_best_axis_1e-16_ohm_m2": 32.7, "resistivity_times_mean_free_path_along_worst_axis_1e-16_ohm_m2": 337}, "ground_state": {"method": "r²SCAN+rVV10", "program": "dft", "energy_above_hull_meV_per_atom": 70, "magnetic_order": "none"}, "notes_on_the_results": {"notes": ["The plasma frequency is 2.78 eV along b, 2.73 at 3° from a and 0.67 at 3° from the normal to the ab plane, with a root mean square of 2.28. On their own k-mesh, these sums have 0.26 states per eV and atom at the Fermi level.", "The resistivity times λ is 32.7 × 10⁻¹⁶ Ω m² along b, 39.5 at 3° from a and 337 at 3° from the normal to the ab plane, with a harmonic mean of 51.0."]}, "run_times": {"this_property": ["r²SCAN+rVV10 single point with band energies, 11 runs (12 atoms, 140 k-points): from 17 s (bands at 63 k-points) to 77 s (bands at 1,197 k-points) on 16 vCPUs (AMD EPYC), summing to 7.8 min.", "BoltzTraP2, band interpolation and Boltzmann transport, 4 runs (12 atoms, 6 bands): from 4 s (63 irreducible k-points) to 10 s (1,197 irreducible k-points) on 4 vCPUs (AMD EPYC), summing to 25 s.", "BoltzTraP2, band interpolation and Boltzmann transport (12 atoms, 6 bands, 3,244 irreducible k-points): 24 s on 32 vCPUs (AMD EPYC).", "Together these used 2.3 vCPU-hours."]}}